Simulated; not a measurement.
{"formula": "C13H20O4", "space_group": "C2", "property": "spin–orbit splittings at the band edges", "method": {"name": "r²SCAN with spin–orbit coupling", "program": "dft", "known_error": "In our tests on 11 semiconductors with no atom heavier than tellurium, r²SCAN's split-off energies were typically 5% under the measured ones (in Carrier and Wei, arXiv:cond-mat/0403409), while its gaps are usually too narrow, and its spin splittings have had only one test against measurement (Sakano et al., arXiv:1205.3005)."}, "notes": ["The bands, and so the gap, were made self-consistent with spin–orbit coupling, with no atom moved.", "Coordinates of k are in the reciprocal axes of the conventional cell.", "The remaining notes are on the crystal's structure and ground state.", "In a crystal of molecules, the gap in r²SCAN+rVV10 was typically 35 to 45% narrower than by G₀W₀ in our tests."], "values": {"r²SCAN_gap_without_the_coupling_eV": 5.26, "r²SCAN_gap_with_the_coupling_eV": 5.26, "valence_top_at": "zone-boundary point k = (1, 0, 0)", "conduction_bottom_at": "near k = (0.5, 0.5, −0.33)", "valence_spin_splitting_meV": 0, "valence_spin_splitting_coefficient_α_eV_Å": "under 0.05", "conduction_spin_splitting_meV": 0, "conduction_spin_splitting_coefficient_α_eV_Å": "under 0.05"}, "structure": {"cell": {"a": 9.904, "b": 8.168, "c": 15.777, "beta": 103.79}, "sites": [["C", "4c", 0.0826, 0, 0.1429], ["C", "4c", 0.1155, 0.5659, 0.8742], ["C", "4c", 0.1809, 0.9061, 0.0997], ["C", "4c", 0.1882, 0.444, 0.0214], ["C", "4c", 0.1957, 0.3578, 0.3351], ["C", "4c", 0.2015, 0.3612, 0.4964], ["C", "4c", 0.2019, 0.3635, 0.6571], ["C", "4c", 0.2106, 0.855, 0.4103], ["C", "4c", 0.213, 0.8363, 0.2511], ["C", "4c", 0.2135, 0.861, 0.5723], ["C", "4c", 0.2115, 0.3397, 0.8221], ["C", "4c", 0.2218, 0.8604, 0.7347], ["C", "4c", 0.2391, 0.5206, 0.9464], ["H", "4c", 0.1213, 0.2685, 0.6437], ["H", "4c", 0.1325, 0.5343, 0.051], ["H", "4c", 0.1222, 0.8121, 0.0575], ["H", "4c", 0.1171, 0.3425, 0.9986], ["H", "4c", 0.1237, 0.4618, 0.3259], ["H", "4c", 0.1301, 0.248, 0.3266], ["H", "4c", 0.1301, 0.2563, 0.4852], ["H", "4c", 0.1354, 0.9558, 0.3992], ["H", "4c", 0.1352, 0.4707, 0.4878], ["H", "4c", 0.1433, 0.7548, 0.5621], ["H", "4c", 0.1459, 0.9694, 0.5636], ["H", "4c", 0.1491, 0.7417, 0.4008], ["H", "4c", 0.1478, 0.4811, 0.6531], ["H", "4c", 0.1498, 0.757, 0.7275], ["H", "4c", 0.1562, 0.7205, 0.2463], ["H", "4c", 0.159, 0.9716, 0.7313], ["H", "4c", 0.1631, 0.2235, 0.8314], ["H", "4c", 0.1998, 0.129, 0.0301], ["H", "4c", 0.209, 0.3541, 0.2001], ["H", "4c", 0.2226, 0.9003, 0.9292], ["O", "4c", 0.0041, 0.0988, 0.891], ["O", "4c", 0.0327, 0.6743, 0.8744], ["O", "4c", 0.1024, 0.4635, 0.8056], ["O", "4c", 0.1078, 0.9645, 0.2283]], "relaxed_in": "r²SCAN+rVV10", "starting_structure": "a measured one from the Crystallography Open Database"}, "ground_state": {"method": "r²SCAN+rVV10", "program": "dft", "energy_above_hull_meV_per_atom": 120, "magnetic_order": "none"}, "notes_on_the_results": {"notes": ["Without the coupling, neither edge is a threefold level that lies clear of the other bands, so no split-off energy is given.", "Spins at the valence edge: the band's two branches lie within 1 meV of each other. Near the zone-boundary point k = (1, 0, 0) they have no splitting that is linear in k, or one with a coefficient under 0.05 eV Å.", "Spins at the conduction edge: the band's two branches lie within 1 meV of each other. Near the zone-boundary point k = (0.5, 0.5, −0.5) they have no splitting that is linear in k, or one with a coefficient under 0.05 eV Å.", "The remaining notes are on the crystal's structure and ground state.", "Its volume ends 5% smaller than in the measured structure from which it began. The calculation leaves out thermal and zero-point expansion."]}, "run_times": {"this_property": ["r²SCAN single point, 2 runs (74 atoms): 10 s (16 k-points) and 19 s (72 k-points) on 16 vCPUs (AMD EPYC).", "r²SCAN single point with band energies, 3 runs (74 atoms, 16 k-points): from 25 s (bands at 30 k-points) to 33 s (bands at 64 k-points) on 16 vCPUs (AMD EPYC), summing to 86 s.", "r²SCAN+SOC single point with band energies (74 atoms, 16 k-points, with a search for the band edges over many further k-points): 2.0 min on 16 vCPUs (AMD EPYC).", "Together these used 63 vCPU-minutes."]}}